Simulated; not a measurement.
{"formula": "Ag2AsCl5", "space_group": "P1", "property": "effective masses", "method": {"name": "r²SCAN+rVV10 without spin–orbit coupling or phonons, as the bare bands' conductivity masses, averaged over each edge's carriers at 300 K", "program": "The DFT code and BoltzTraP2 26.3.1", "known_error": "In our tests against HSE06 with spin–orbit coupling, r²SCAN's mean masses were 8% off for the electrons of 12 semiconductors and 13% off for the holes of nine, which were mostly too light."}, "notes": ["A carrier's mass is the harmonic mean over directions.", "The distance to the next band is the least at one k-point, among the states within 0.1 eV of the edge.", "Values are capped at 50 mₑ. A heavier mass is only rough, and the interpolation's noise can make it far too light.", "Coordinates of k are in the reciprocal axes of the conventional cell.", "The remaining notes are on the crystal's structure and ground state.", "r²SCAN+rVV10 puts Cu's and Ag's filled d levels too high, so such a compound's gap is typically 1 to 2 eV too narrow, and can close."], "caution": "The crystal's structure or ground state is in some doubt; see the notes after the results.", "structure": {"cell": {"a": 4.001, "b": 6.086, "c": 8.65, "alpha": 72.06, "beta": 80.05, "gamma": 78.49}, "sites": [["Ag", "1a", 0, 0, 0], ["Ag", "1a", 0.0395, 0.4478, 1.0703], ["As", "1a", 0.3711, 0.2843, 0.5031], ["Cl", "1a", -0.0229, 0.581, 0.3854], ["Cl", "1a", 0.075, -0.0076, 0.5919], ["Cl", "1a", 0.5636, 0.7452, 0.9413], ["Cl", "1a", 0.2975, 0.3704, 0.744], ["Cl", "1a", 0.5188, 0.1421, 0.1944]], "relaxed_in": "r²SCAN+rVV10", "starting_structure": "a calculated one from the Alexandria database"}, "values": {"electron_mass_mₑ": 1.2, "electron_masses_by_direction_mₑ": {"at 8° from a": 0.65, "at 15° from the normal to the ab plane": 1.3, "at 6° from the normal to the ac plane": 3.4}, "electron_mass_within_layers_mₑ": 1.1, "electron_density_of_states_mass_mₑ": 2.0, "effective_density_of_conduction_states_at_300_K_per_cm3": 7e+19, "conduction_bottom_at": "near k = (0.01, 0.21, 0.36)", "distance_to_the_next_conduction_band_eV": 0.09, "hole_mass_mₑ": 1.2, "hole_masses_by_direction_mₑ": {"at 14° from a": 0.54, "at 11° from [1−10]": 1.4, "normal to the ab plane": "over 50"}, "hole_mass_within_layers_mₑ": 0.77, "hole_density_of_states_mass_mₑ": 2.5, "effective_density_of_valence_states_at_300_K_per_cm3": 1e+20, "valence_top_at": "zone-boundary point k = (0, 0, 0.5)", "distance_to_the_next_valence_band_eV": 1.08}, "ground_state": {"method": "r²SCAN+rVV10", "program": "dft", "energy_above_hull_meV_per_atom": 60, "magnetic_order": "none"}, "notes_on_the_results": {"notes": ["Holes, whose edge lies at the zone-boundary point k = (0, 0, 0.5): 0.54 mₑ at 14° from a, 1.37 at 11° from [1−10] and 200 normal to the ab plane, with a harmonic mean of 1.15. Within the layers the mass runs from 0.54 mₑ at 14° from a to 1.37 at 11° from [1−10], with a harmonic mean of 0.77. Their density-of-states mass, with all bands and valleys, is 2.52 mₑ. At the edge's own wavevector, the next band lies 1.20 eV lower. Among the states within 0.1 eV of the edge, that vertical distance falls to about 1.08 eV.", "The remaining notes are on the crystal's structure and ground state.", "The crystal's relaxation moved far from the starting structure."]}, "run_times": {"this_property": ["r²SCAN+rVV10 single point with band energies, 5 runs (8 atoms, 60 k-points): from 7 s (bands at 289 k-points) to 12 s (bands at 141 k-points) on 16 vCPUs, summing to 42 s.", "r²SCAN+rVV10 single point with band energies (8 atoms, 60 k-points, bands at 1 k-point): 14 s on 4 vCPUs (Intel Xeon).", "BoltzTraP2, band interpolation and Boltzmann transport (8 atoms, 3 bands, 656 irreducible k-points): 9 s on 4 vCPUs (AMD EPYC).", "Together these used 13 vCPU-minutes."]}}